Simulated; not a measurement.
{"formula": "Bi2ZnFeO6", "space_group": "P4mm", "property": "electric field gradients and quadrupole couplings", "method": {"name": "r²SCAN+U (U = 2.5 eV on Fe)", "program": "dft", "known_error": "In our tests on 74 crystals, none a known magnet or with a U, 83 quadrupole couplings lay typically 10% from the measured ones, but small ones can be far off, and in four salts with nearly degenerate d orbitals Fe's Mössbauer splittings were mostly 1.6 to 3 times too large."}, "notes": ["The gradients are for atoms at rest. Vzz is the tensor's principal value of largest size. A coupling is the size of eQVzz/h, for the isotope's tabulated quadrupole moment Q (Stone, IAEA, INDC(NDS)-0833, 2021, and for Bi arXiv:2503.19488). A site's number counts its element's sites in the structure's order. The gradients are calculated with harder PAW data than usual, which can change the gradients at elements other than Bi by about a tenth.", "Spin–orbit coupling is left out, which can move the gradients at and beside Bi. In our tests it moved some heavy elements' by next to nothing, and Bi's in Bi₂Se₃ by over half.", "The gradients are those of the magnetic state, whose order, uneven filling of the orbitals or slight distortion can give a site a gradient or an asymmetry that the structure's symmetry forbids. Where it makes a site's atoms differ, the largest is given. An NQR line leaves out the hyperfine field of that order, which would split it.", "The remaining notes are on the crystal's structure and ground state.", "r²SCAN+U can choose the wrong magnetic order, or give one to a crystal that really has none."], "caution": "Some of these results are doubtful; see the notes after them.", "values": {"sites": {"Bi": {"Vzz_1e21_V_per_m2": -20.1, "asymmetry": 0.36, "Vzz_axis": "along c", "isotope": "209Bi", "quadrupole_coupling_size_MHz": 205, "highest_NQR_line_MHz": 33.8}, "Zn": {"Vzz_1e21_V_per_m2": -4.81, "asymmetry": 0.0, "isotope": "67Zn", "quadrupole_coupling_size_MHz": 14.2, "highest_NQR_line_MHz": 4.26}, "Fe": {"Vzz_1e21_V_per_m2": -5.8, "asymmetry": 0.0}, "O1": {"Vzz_1e21_V_per_m2": -0.09, "asymmetry": 0.0, "isotope": "17O", "quadrupole_coupling_size_MHz": 0.056, "highest_NQR_line_MHz": 0.017}, "O2": {"Vzz_1e21_V_per_m2": 0.16, "asymmetry": 0.0, "isotope": "17O", "quadrupole_coupling_size_MHz": 0.101, "highest_NQR_line_MHz": 0.03}, "O3": {"Vzz_1e21_V_per_m2": 4.43, "asymmetry": 0.02, "isotope": "17O", "quadrupole_coupling_size_MHz": 2.74, "highest_NQR_line_MHz": 0.823}}}, "structure": {"cell": {"a": 5.205, "c": 4.771}, "sites": [["Bi", "2c", 0.5, 0, 0], ["Zn", "1a", 0, 0, 0.4616], ["Fe", "1b", 0.5, 0.5, 0.4149], ["O", "1a", 0, 0, 0.858], ["O", "1b", 0.5, 0.5, 0.8047], ["O", "4d", 0.2561, 0.2561, 0.2935]], "relaxed_in": "r²SCAN+U (U = 2.5 eV on Fe)", "starting_structure": "a calculated one from the Alexandria database"}, "ground_state": {"method": "r²SCAN+U", "program": "dft", "energy_above_hull_meV_per_atom": 101, "magnetic_order": "antiferromagnetic"}, "notes_on_the_results": {"notes": ["By Löwdin's projections, Bi's p orbital along the axis of Vzz holds 0.60 electrons, and the two across it 0.53 each on average. These counts move charge from anions to cations, so they compare only between sites with like neighbours, and to about 0.03 electron. In our tests an imbalance of under 0.2 electron followed the gradient poorly.", "At Zn, Fe, O1, O2 and O3, a coarser mesh of k-points may change the gradient by up to a quarter, or by 0.04 × 10²¹ V/m² where it is small.", "The remaining notes are on the crystal's structure and ground state.", "The Fe ions lie on a symmetry axis and, by a rough count from the net moment, may have their d level partly filled, and no run started from a Jahn–Teller distortion that alternates from ion to ion. So r²SCAN+U could have missed a gap that needs such a distortion, or an order of the orbitals or charges.", "The electrons with a U may settle in several states, and this is the lowest that a search found in this cell.", "The crystal comes out as a metal with its U, which suits insulators: a U favours moments, and an order of charges or orbitals that would open a gap can be missed."]}, "run_times": {"this_property": ["r²SCAN+U single point with electric field gradients, 2 runs (20 atoms, spin-polarised, 800 eV cutoff): 2.9 min (384 k-points) and 4.0 min (720 k-points) on 16 vCPUs.", "r²SCAN+U single point (20 atoms, 384 k-points, spin-polarised): 46 s on 16 vCPUs (AMD EPYC).", "Together these used 2.1 vCPU-hours."]}}